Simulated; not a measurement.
{"property": "capture of carriers at a defect's level", "host": "β-Ga₂O₃", "formula": "Ga2O3", "space_group": "C2/m", "defect": "Fe on a site of Ga next to Mg on a site of Ga", "symbol": "Fe_Ga–Mg_Ga", "level": "(+1/0)", "lies_on": "site 2 of Ga's 2 kinds (6 O at a mean 2.00 Å in the crystal) and site 2 of Ga's 2 kinds (6 O at a mean 2.00 Å in the crystal)", "series": ["Capture at the levels of Fe_Ga–Mg_Ga in β-Ga₂O₃", "Capture at the (+1/0) level of Fe_Ga in β-Ga₂O₃, alone and with a neighbouring defect", "Capture at the (+1/0) level of Mg_Ga in β-Ga₂O₃, alone and with a neighbouring defect"], "method": "Every value is calculated by DFT, and not measured, in our plane-wave PAW DFT code. Each is under its method's name: the screened hybrid HSE06; DD-r²SCAN, which is r²SCAN with a share of 1/ε∞ = 0.265 of unscreened exact exchange; the middle-range hybrid HISS; or plain r²SCAN, whose gap is too narrow. The cell has 170 sites, on r²SCAN's lattice, with one mean-value k-point and smooth cutoffs centred on 510 eV (HSE06 and HISS) and 540 eV (DD-r²SCAN and r²SCAN). Each charge's start came from a search of many sites, shapes and spins in r²SCAN and HSE06, on an earlier build. HSE06 relaxed those starts. To find two states that a downhill path joins, one charge's structure is then given the other charge and relaxed. Each method relaxed both states at those spins, and followed each along the line through the minima, with closed shells kept unpolarised. Lower electronic states were searched for at both minima's structures, and not at the other points. The points take a looser SCF tolerance than the default, which moved a test's energy by under 0.2 meV. Where the carrier leaves its orbital on the defect, the difference of the two curves is extended as a straight line. Levels have Kumagai and Oba's correction (Phys. Rev. B 89, 195205), and count from that method's own band edges. The ions beyond the cell are added, as a second vibration that a point charge displaces, to the relaxation energies, Huang–Rhys factors, light, barriers and cross-sections. Cross-sections follow Alkauskas, Yan and Van de Walle (Phys. Rev. B 90, 075202), on each method's anharmonic curves. All take HSE06's electron–phonon coupling with the bands within 26 meV of the edge, uncorrected for the cell's charge, and a point charge's Sommerfeld factor at HSE06's harmonic mean mass. That analysis is by our own code. There is no spin–orbit coupling, dispersion term, vibrational entropy or narrowing of the gap by vibrations.", "lab_check": {"result": "This kind missed most of the marks that were set before it was compared with measurements. Only its levels passed. The figures are HSE06's, mostly for Si, Ge and GaN, and no gate oxide or silicon nitride was checked.", "levels": "Passed in HSE06 and DD-r²SCAN, and missed in the other two. 55 of 57 were found, and missed by 0.13 eV on average (10% of the gap), and by up to 0.67. DD-r²SCAN's missed by 0.13, HISS's by 0.18 and r²SCAN's by 0.28. Differences within a host missed by 0.14 eV, which is 90% of their mean size, though those over 0.2 eV had the right sign in 93% of pairs. The only three in oxides (Ga₂O₃ and ZnO) were all about 0.4 eV too shallow (34 to 71% of their depth). HSE06's gaps of GaN and AlN are 8% too narrow, and the other hybrids' 5 to 16% too wide. Oxides' gaps may be further off.", "relaxation_energies": "Missed. 20 were too large by 0.17 eV on average (53% of the measured mean), as an offset and not a factor, and the other hybrids' were larger still. In GaN about 0.07 eV of that comes from how the measured ones are defined. Changes within a host were good to 28%, and those over 0.1 eV had the right sign in 96% of pairs. Ten phonon energies were 37% too low, largely as they leave out the ions beyond the cell.", "light": "Missed. All 16 energies were too low, by 0.45 eV on average (17%; DD-r²SCAN's missed by 12% and HISS's by 11%) and by up to 1.3 in ZnO, though changes over 0.2 eV within a host all had the right sign. Ten widths in GaN were within 11% on average, but their order was unreliable.", "cross_sections": "Missed badly. 30 of 44 got a value. The 16 that release under three times their relaxation energy were off by a median factor of 10, and by up to 10⁵. The other 14 were off by a median factor of about 6,000, and by up to 10¹⁰ or more, nearly all too low, as were all 7 at attractive centres.", "barriers": "Missed. The cross-sections' own had a value for only 11, which missed by 0.02 eV on average, or as much as their size. Of the 16 classical barriers on the curves, 8 were under 0.1 eV, and the rest were 0.12 to 2.3 eV. So a high barrier or a small cross-section here doesn't show that the real capture is slow."}, "known_error": "A random sample, of 69 levels of 25 defects, was repeated in HSE06 in a cell about twice as large, at one k-point. In gaps over 2 eV the levels moved by 0.3% of the gap on average, the relaxation energies by 1.5% of their mean and the barriers by 5% of theirs. In narrower gaps those were 1.3%, 7% and 27%, the last mostly in a few cases. Cross-sections typically moved under twofold, but at worst by over 10⁵ (in Ge). By the later, fuller set of those repeats, about one in nine distances between the minima, and one in seven Huang–Rhys factors, moved by 10% or more. Searching 26 crossings in all coordinates changed their barriers by about 20% of their mean, and lowered 5 by over 0.1 eV. In a small cell, VASP's HSE06 repeated 172 sums of the two relaxation energies to 0.3% of their mean in the wider gaps, and to 0.5% in the narrower. In one more it ended in another electronic state, and was 55% higher. A barrier that rests on an extended curve is rough. Searching 61 defects again, with three times the random moves, found a lower state at 7 of their 183 stable charges (4%).", "definitions": "Q is the mass-weighted distance along the straight line from the higher charge's minimum (x = 0) to the lower's (x = 1). A charge's relaxation energy is its energy at the other's structure above its own minimum. Its phonon energy is from the cell's curvature along Q about that minimum, and its Huang–Rhys factor counts the phonons in its relaxation. A barrier on the curves is the least classical energy at which the two states meet, with the carrier at its band's edge. Tunnelling or a crossing off the line can make a real activation energy far lower, and a repulsive centre's field adds to it. Marcus's is (released − λ)²/4λ, for the mean relaxation energy λ, where the two are within twofold. A capture is inverted if it releases more than the final charge's relaxation energy. Light's energies are vertical ones, between the level and that band's edge. They're given where they lie in the gap and both charges keep the carrier on the defect, and don't show that it glows. A width is at half height, for a Gaussian. It takes one vibration along the line for all those in the cell, and so is narrower than they would give wherever soft and stiff ones both take part. A cross-section is for direct capture by many phonons alone, into one final structure, and is the coefficient over √(3kT/m), with the density-of-states mass. It leaves out capture through excited or hydrogen-like states, other vibrations, Auger capture and light, so a real one can be far larger. The carrier is taken to be in its band, though many oxides trap holes by themselves. A host's atom between the sites, with an empty site beside it, has sometimes just swung aside by about 1 Å, with its bonds whole. A small v is a vacancy.", "notes_with_values_in_HSE06_unless_they_name_another_method": ["In this host HSE06 traps a hole with no defect, about 0.24 eV from its band's edge. So a defect binds one only by as much as its level is deeper than that.", "Some of these results are doubtful; see the notes after them."], "band_gap_eV": {"HSE06": 4.21, "DD-r²SCAN": 5.54, "HISS": 5.39, "r²SCAN": 3.02}, "level_above_valence_band_eV": {"HSE06": 0.65, "DD-r²SCAN": 0.91, "HISS": 0.8, "r²SCAN": 0.56}, "distance_between_the_minima_u½Å": {"HSE06": 1.84, "DD-r²SCAN": 1.85, "HISS": 1.97, "r²SCAN": 1.71}, "longest_move_of_an_atom_Å": {"HSE06": 0.18, "DD-r²SCAN": 0.18, "HISS": 0.19, "r²SCAN": 0.17}, "part_of_each_relaxation_energy_from_ions_beyond_the_cell_eV": 0.3, "states": [{"charge": 1, "net_spin_μB": 3, "structure_in_HSE06": "One Fe lies on a 6-fold site of Ga, with 6 O at 1.75 to 1.98 Å. One Mg lies on a 6-fold site of Ga, with 6 O at 1.97 to 2.20 Å. Those two atoms are 3.08 Å apart.", "relaxation_energy_eV": {"HSE06": 0.9, "DD-r²SCAN": 0.88, "HISS": 0.97, "r²SCAN": 0.82}, "phonon_energy_meV": {"HSE06": 42, "DD-r²SCAN": 40, "HISS": 41, "r²SCAN": 42}, "Huang_Rhys_factor": {"HSE06": 18.0, "DD-r²SCAN": 18.0, "HISS": 20.0, "r²SCAN": 16.0}}, {"charge": 0, "net_spin_μB": 4, "structure_in_HSE06": "One Fe lies on a 6-fold site of Ga, with 6 O at 1.78 to 2.10 Å. One Mg lies on a 6-fold site of Ga, with 6 O at 1.99 to 2.16 Å. Those two atoms are 3.05 Å apart.", "relaxation_energy_eV": {"HSE06": 1.07, "DD-r²SCAN": 1.07, "HISS": 1.16, "r²SCAN": 0.96}, "phonon_energy_meV": {"HSE06": 42, "DD-r²SCAN": 42, "HISS": 42, "r²SCAN": 42}, "Huang_Rhys_factor": {"HSE06": 22.0, "DD-r²SCAN": 22.0, "HISS": 24.0, "r²SCAN": 20.0}}], "electron_capture": {"reaction": "Fe_Ga–Mg_Ga(+1) + e⁻ → Fe_Ga–Mg_Ga(0)", "centre": "attractive", "energy_released_eV": {"HSE06": 3.56, "DD-r²SCAN": 4.63, "HISS": 4.59, "r²SCAN": 2.46}, "barrier_rests_on_an_extended_curve_in": "HSE06, DD-r²SCAN, HISS and r²SCAN", "barrier_on_the_curves_eV": {"DD-r²SCAN": "over 2.5", "HISS": "over 2.5"}, "Marcus's_barrier_eV": {"HSE06": 1.67, "DD-r²SCAN": "over 2.5", "HISS": "over 2.5", "r²SCAN": 0.7}, "emitted_light_eV": {"HSE06": 2.49, "DD-r²SCAN": 3.56, "HISS": 3.43, "r²SCAN": 1.5}, "its_width_at_0_K_eV": {"HSE06": 0.58, "DD-r²SCAN": 0.58, "HISS": 0.6, "r²SCAN": 0.56}, "absorbed_light_that_frees_the_carrier_eV": {"DD-r²SCAN": 5.5}, "doubts_on_the_cross_section": "In HSE06 the capture releases over three times its relaxation energy, where one vibration gives far too little, and other routes usually take over. An attractive centre often captures much faster through its hydrogen-like states.", "direct_multiphonon_cross_section_at_300_K_cm²": {"HSE06": "under 1e-24", "DD-r²SCAN": "under 1e-24", "HISS": "under 1e-24", "r²SCAN": 1.1e-19}, "in_HSE06": {"coupling_eV_per_u½Å": 0.02, "coupling_taken_at": "Fe_Ga–Mg_Ga(0)", "Sommerfeld_factor_at_300_K": 7.7}}, "hole_capture": {"reaction": "Fe_Ga–Mg_Ga(0) + h⁺ → Fe_Ga–Mg_Ga(+1)", "centre": "neutral", "energy_released_eV": {"HSE06": 0.65, "DD-r²SCAN": 0.91, "HISS": 0.8, "r²SCAN": 0.56}, "barrier_rests_on_an_extended_curve_in": "r²SCAN", "barrier_on_the_curves_eV": {"HSE06": 0.02, "DD-r²SCAN": 0.0, "HISS": 0.01, "r²SCAN": 0.03}, "Marcus's_barrier_eV": {"HSE06": 0.03, "DD-r²SCAN": 0.0, "HISS": 0.02, "r²SCAN": 0.03}, "absorbed_light_that_frees_the_carrier_eV": {"HSE06": 1.72, "DD-r²SCAN": 1.98, "HISS": 1.96, "r²SCAN": 1.52}, "direct_multiphonon_cross_section_at_300_K_cm²": {"HSE06": 1.2e-15, "DD-r²SCAN": 2.8e-15, "HISS": 2.1e-15, "r²SCAN": 8.2e-16}, "its_range_among_the_hybrids_in_decades": 0.4, "in_HSE06": {"coupling_eV_per_u½Å": 0.013, "coupling_taken_at": "Fe_Ga–Mg_Ga(+1)", "Sommerfeld_factor_at_300_K": 1.0, "coefficient_at_300_K_cm³_per_s": 7.5e-09, "cross_section_cm²": {"150 K": 1.8e-15, "450 K": 9.8e-16}, "its_activation_energy_near_300_K_eV": -0.01}}, "agreement_between_methods": {"the_level_lies": {"in the gap's lower half": "HSE06, DD-r²SCAN, HISS and r²SCAN"}, "the_lower_barrier_on_the_curves_is": {"the hole's": "HSE06, DD-r²SCAN, HISS and r²SCAN"}, "the_electron's_capture_is": {"inverted": "HSE06, DD-r²SCAN, HISS and r²SCAN"}, "the_hole's_capture_is": {"not inverted": "HSE06, HISS and r²SCAN", "inverted": "DD-r²SCAN"}, "range_of_λ_among_the_hybrids_as_percent_of_its_mean": 9}, "atoms_in_HSE06": {"orbital_that_takes_the_carrier": "By Löwdin's projections at x = 0.5 and one k-point, which can make like atoms differ, it has 28% on Fe1 (mostly d), 22% on O4 (mostly p), 16% on O3 (mostly p), 8% on O5 (mostly p) and 8% on O2 (mostly p), and 2% on the half of the atoms that is furthest from the defect.", "bonds_and_near_distances_that_change_most_Å_from_+1_to_0": ["O4–Fe1 1.902 → 2.097", "O4–Ga1 2.197 → 2.071", "O3–Fe1 1.855 → 1.971", "O4–Ga2 2.142 → 2.027", "Ga4–O3 1.911 → 1.842", "Ga3–O3 1.894 → 1.831"], "columns": "atom | place at x = 0, in Å from the defect's middle | move to x = 1, in Å | moments at x = 0 and 1, in μB | Bader charges likewise", "nearest_atoms": ["Fe1 | 0.00 1.54 -0.01 | -0.03 0.00 0.00 | 2.77 3.53 | 2.06 2.04", "Mg1 | 0.00 -1.54 0.01 | -0.01 0.03 0.00 | 0.01 0.01 | 1.76 1.76", "O1 | 0.32 0.26 -1.16 | 0.02 -0.03 -0.01 | 0.16 0.07 | -1.08 -1.17", "O2 | 0.28 2.95 -1.13 | 0.02 0.04 -0.03 | 0.05 0.05 | -1.13 -1.22", "O3 | -1.83 1.54 -0.33 | -0.14 0.00 -0.04 | 0.05 0.14 | -1.18 -1.30", "O4 | 1.81 1.57 0.56 | 0.14 -0.01 0.12 | -0.06 0.10 | -1.18 -1.33", "O5 | -0.16 0.20 1.34 | 0.00 -0.04 0.02 | -0.01 0.03 | -1.23 -1.30", "O6 | -1.93 -1.49 -0.38 | -0.02 0.01 0.00 | 0.01 0.00 | -1.39 -1.39", "O7 | -0.18 2.98 1.33 | 0.00 0.00 -0.01 | -0.03 -0.02 | -1.24 -1.26", "O8 | 0.41 -3.07 -1.22 | -0.01 0.01 0.00 | 0.00 0.00 | -1.40 -1.40", "O10 | -0.14 -3.08 1.41 | 0.00 0.00 0.00 | 0.00 0.00 | -1.39 -1.39", "Ga1 | 1.76 -0.01 2.08 | 0.01 0.04 -0.03 | 0.00 0.01 | 2.05 2.05", "Ga2 | 1.75 3.08 2.08 | 0.03 -0.04 -0.03 | 0.00 0.00 | 2.05 2.05", "Ga3 | -2.89 3.08 -0.64 | -0.04 -0.01 -0.02 | 0.00 0.01 | 1.98 1.98", "Ga4 | -2.91 0.00 -0.65 | -0.04 0.01 -0.01 | 0.00 0.01 | 1.97 1.98"]}, "curves_in_HSE06": {"columns": "x | Q in u½Å | the cell's energy in eV above its own minimum, of Fe_Ga–Mg_Ga(+1) | of Fe_Ga–Mg_Ga(0). Brackets mark a point that the curve leaves out, as one charge's electrons are changing their state there or before it, and a dash one that wasn't obtained.", "points": ["-1.68 | -3.09 | 2.640 | –", "-1.29 | -2.36 | 1.430 | –", "-0.88 | -1.62 | 0.624 | –", "-0.46 | -0.84 | 0.157 | (1.578)", "0.00 | 0.00 | 0.000 | 0.774", "0.25 | 0.46 | 0.043 | 0.428", "0.50 | 0.92 | 0.166 | 0.187", "0.75 | 1.38 | 0.358 | 0.046", "1.00 | 1.84 | 0.608 | 0.000", "1.44 | 2.64 | (0.817) | 0.133", "1.93 | 3.54 | – | 0.591", "2.44 | 4.48 | – | 1.390", "2.99 | 5.49 | – | 2.566"]}, "host_crystal": {"primitive_cell_Å": ["0.0000 3.0398 0.0000", "-1.3888 0.0000 5.6410", "6.1283 -1.5199 0.0022"], "supercell_matrix": [[-2, -2, -1], [-4, 1, 0], [1, -1, -2]], "nearest_image_Å": 12.6, "means_over_directions_in_r²SCAN": {"optical_permittivity": 3.78, "static_permittivity": 11.0, "mean_longitudinal_optical_phonon_meV": 80}, "masses_of_one_band_and_valley_in_HSE06": {"electron": {"density_of_states": 0.27, "harmonic_mean": 0.27}, "hole": {"density_of_states": 3.7, "harmonic_mean": 3.6}}}, "notes_on_the_results": {"notes_with_values_in_HSE06_unless_they_name_another_method": ["At the other charge's structure Fe_Ga–Mg_Ga(0) has a lower electronic state than the one whose values are given: by 0.22 eV in HSE06 (net spin 2 μB), 0.32 eV in HISS (net spin 2 μB) and 0.29 eV in r²SCAN (net spin 2 μB).", "In r²SCAN the curves leave out one or more points at or between the minima, from where the energy or slope breaks from their trend, so barriers beyond that are less sure."]}, "run_times": ["HSE06 relaxation and search for lower electronic states in our DFT code, 3 runs (170 atoms): 31 to 57 s each on one H100.", "HSE06 in our DFT code: both charges' relaxations, the points of both curves, and the searches for lower electronic states (170 atoms): 376 s on one H100.", "HSE06 relaxation of the perfect supercell, and band edges in the primitive cell, in our DFT code (170 atoms): 19 s on one H200.", "HSE06 electron–phonon couplings with the band edges in our DFT code (170 atoms): 208 s on one H100.", "DD-r²SCAN in our DFT code: both charges' relaxations, the points of both curves, and the searches for lower electronic states (170 atoms): 530 s on one H100.", "DD-r²SCAN relaxation of the perfect supercell, and band edges in the primitive cell, in our DFT code (170 atoms): 17 s on one H200.", "HISS in our DFT code: both charges' relaxations, the points of both curves, and the searches for lower electronic states (170 atoms): 423 s on one H100.", "HISS relaxation of the perfect supercell, and band edges in the primitive cell, in our DFT code (170 atoms): 51 s on one H200.", "r²SCAN in our DFT code: both charges' relaxations, the points of both curves, and the searches for lower electronic states (170 atoms): 1,838 s on 32 vCPUs (Intel Xeon 6975P-C).", "r²SCAN relaxation of the perfect supercell, and band edges in the primitive cell, in our DFT code (170 atoms): 20 s on 32 vCPUs (AMD EPYC)."]}